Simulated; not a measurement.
{"formula": "CsAgZrSeS2", "space_group": "P2_1/m", "property": "relaxed structure and formation energy", "method": {"name": "r²SCAN+rVV10", "program": "dft"}, "notes": ["A learned potential took the relaxation's first steps, and DFT finished it. No distortion of lower symmetry was looked for, except any that an order of spins or orbitals brings, so the crystal may be unstable against one.", "The hull is built from a list of measured and predicted phases of these elements, in the same method. Most of those were relaxed by a learned potential and then loosely by DFT, which in a few left the potential's cell as it was.", "In our tests the cohesive energies of 22 transition metals missed by 0.4 eV per atom on average, and a compound carries its elements' errors in proportion.", "A label such as S1 counts that element's sites, in the structure's order.", "Our list of phases has no other structure of this formula, so none was compared.", "r²SCAN+rVV10 puts Cu's and Ag's filled d levels too high, so such a compound's gap is typically 0.6 to 1.1 eV too narrow, and can close."], "caution": "Some of these results are doubtful; see the notes after them.", "values": {"formation_energy_eV_per_atom": -1.392, "energy_above_hull_meV_per_atom": 0, "cohesive_energy_eV_per_atom": 4.52, "band_gap_eV": 0.65, "gap_is_direct": false, "least_direct_gap_eV": 0.74, "density_g_per_cm3": 4.98, "volume_Å3_per_atom": 26.41, "magnetic_order": "none", "dimensions_of_bonding": 3, "is_polar": false, "nearest_neighbours_Å": {"Ag–S": 2.5, "Zr–S": 2.6, "Zr–Se": 2.66, "Cs–S": 3.44}, "neighbours": {"Cs": "5 S (2 at 3.44, 2 at 3.56 and 1 at 3.68 Å), 3 Se (2 at 3.64 and 1 at 3.99 Å), 2 Cs at 3.89 Å and 2 Ag at 3.98 Å", "Ag": "1 S at 2.50 Å, 3 Se (2 at 2.69 and 1 at 2.76 Å), 2 Ag at 2.81 Å and 2 Zr at 3.21 Å [AgSSe₃ tetrahedron, angles 92 to 118°]", "Zr": "5 S (1 at 2.60, 2 at 2.61 and 2 at 2.63 Å), 1 Se at 2.66 Å and 2 Ag at 3.21 Å [ZrS₅Se octahedron, angles 82 to 103°]", "Se": "1 Zr at 2.66 Å, 3 Ag (2 at 2.69 and 1 at 2.76 Å) and 3 Cs (2 at 3.64 and 1 at 3.99 Å)", "S1": "1 Ag at 2.50 Å, 2 Zr at 2.61 Å and 3 Cs (2 at 3.56 and 1 at 3.68 Å)", "S2": "3 Zr (1 at 2.60 and 2 at 2.63 Å) and 2 Cs at 3.44 Å"}, "shortest_distances_of_other_pairs_Å": {"Zr–Zr": 3.89}, "lowest_mixture_of_other_formulas": [{"formula": "CsAgZrS3", "space_group": "P2_1/m", "share_of_atoms": 0.667, "formation_energy_eV_per_atom": -1.413, "structure_is_from": "OQMD"}, {"formula": "CsAgZrSe3", "space_group": "P2_1/m", "share_of_atoms": 0.333, "formation_energy_eV_per_atom": -1.294, "structure_is_from": "OQMD"}], "energy_above_that_mixture_meV_per_atom": -19}, "structure": {"cell": {"a": 8.762, "b": 3.889, "c": 10.118, "beta": 113.21}, "sites": [["Cs", "2e", 0.2414, 0.25, 0.261], ["Ag", "2e", 0.07, 0.25, 0.6073], ["Zr", "2e", 0.6831, 0.25, 0.1506], ["Se", "2e", 0.7368, 0.25, 0.428], ["S", "2e", 0.1292, 0.25, 0.8701], ["S", "2e", 0.5279, 0.25, 0.8727]], "relaxed_in": "r²SCAN+rVV10", "before_relaxation": {"source": "a calculated one from the Open Quantum Materials Database", "space_group": "P2_1/m", "cell": {"a": 8.878, "b": 3.934, "c": 10.255, "beta": 113.6}, "sites": [["Cs", "2e", 0.2436, 0.25, 0.2603], ["Ag", "2e", 0.0722, 0.25, 0.6094], ["Zr", "2e", 0.6837, 0.25, 0.1501], ["Se", "2e", 0.7377, 0.25, 0.4264], ["S", "2e", 0.13, 0.25, 0.8699], ["S", "2e", 0.5268, 0.25, 0.8738]]}}, "notes_on_the_results": {"notes": ["With a gap as narrow as this crystal's, r²SCAN+rVV10 can put the wrong valley lowest, as it does in Ge.", "Through its 3 Se and 1 S, Ag shares edges with 2 Ag and 2 Zr, and corners with 2 Ag (Ag–Se–Ag 92°) and 1 Zr. Through its 1 Se and 5 S, Zr shares edges with 2 Ag and 4 Zr, and a corner with 1 Ag. That count leaves out Cs.", "The formation energy is relative to bcc Cs, fcc Ag, ω-Zr (lower in r²SCAN+rVV10 than its usual form), trigonal Se and orthorhombic S₈.", "No moments survive from a start with parallel spins.", "The band gap is indirect, from Γ to the zone-boundary point k = (0, 0, 0.5). The least direct gap lies at Γ. Here k is in the reciprocal axes of the conventional cell."], "on_the_method": {"known_error": "On compounds with a large volume per atom in our tests, it missed measured formation enthalpies by 0.06 eV per atom and volumes by 1.7% on average. Its competing phases and elements may have used any of our builds. Put on one zero, their energies agreed within 0.13 meV per atom in nine of ten, but about one magnetic run in fifty ended in another state."}}, "run_times": {"relaxation_and_ground_state": ["The learned potential PET-MAD, first guess at the structure, which DFT may not use (12 atoms): 11 s on 4 vCPUs (Intel Xeon).", "r²SCAN+rVV10 single point (12 atoms, 32 k-points, spin-polarised): 29 s on 4 vCPUs (Intel Xeon).", "r²SCAN+rVV10 single point, 2 runs (12 atoms): 5 s (120 k-points) and 12 s (144 k-points) on 16 vCPUs.", "r²SCAN+rVV10 relaxation (12 atoms, 60 k-points, 6 steps): 20 s on 16 vCPUs (Intel Xeon).", "r²SCAN+rVV10 single point with band energies (12 atoms, 72 k-points, bands at 127 k-points): 35 s on 16 vCPUs (Intel Xeon).", "r²SCAN+rVV10 single point with band energies (12 atoms, 72 k-points, bands at 10 k-points): 26 s on 4 vCPUs (Intel Xeon).", "Together these used 24 vCPU-minutes."]}}